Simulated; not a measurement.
{"formula": "Zn4O3S", "space_group": "I-42m", "property": "phonon spectrum", "method": {"name": "harmonic phonons by finite displacements in r²SCAN", "program": "The DFT code for the forces and phonopy 4.13 for the interpolation, with our own scripts for the force constants and sums", "known_error": "In our tests of r²SCAN on insulators without moments, the highest optical frequency at Γ, without any longitudinal shift, was typically 1.3% from the measured one (91 crystals) and the entropy at 298 K 1.2% (62), with nine in ten within about 6 and 4%, but one soft polar mode was 30% too low."}, "notes": ["The force constants are from frozen waves at 10 distinct wavevectors, on a superlattice that is at least 13 Å across.", "The LO–TO splitting is from Born charges and ε∞ found by perturbation theory with r²SCAN.", "The optical frequencies at Γ are without the shift of the longitudinal modes.", "The sums over the modes are given whether or not the crystal survives to each temperature, and leave out anharmonicity and thermal expansion.", "An instability between the calculated wavevectors could be missed, as could a weak one to a uniform strain.", "The Debye temperature is that of a Debye spectrum with the same mean frequency, and can lie far from the usual one, which rests on the sound waves.", "The dispersion's lines are in the reciprocal axes of the conventional cell, and run from Γ up to the wave that doubles the primitive cell. A point with * is interpolated, which is least sure for the lowest branches, and can make a real mode imaginary. At ζ = 0 the longitudinal modes have their shift for that direction.", "Wavevectors q are in the reciprocal axes of the conventional cell.", "The remaining notes are on the crystal's structure and ground state.", "The gap of an oxide of Zn, Cd, In or tetravalent Sn in r²SCAN is often half the real one."], "structure": {"cell": {"a": 4.782, "c": 9.38}, "sites": [["Zn", "8i", 0.2231, 0.2231, 0.1367], ["O", "2a", 0, 0, 0], ["O", "4d", 0, 0.5, 0.25], ["S", "2b", 0, 0, 0.5]], "relaxed_in": "r²SCAN", "starting_structure": "a calculated one from the Open Quantum Materials Database"}, "values": {"has_imaginary_modes": false, "highest_frequency_cm-1": 531, "optical_frequencies_at_gamma_cm-1": [113, 113, 141, 141, 150, 150, 217, 228, 255, 315, 327, 327, 409, 409, 419, 437, 463, 463, 475, 475, 500], "highest_longitudinal_frequency_at_gamma_cm-1": 526, "frequencies_at_zone_boundary_cm-1": {"q = (1/2, 1/2, 0)": [77, 79, 84, 85, 91, 95, 131, 144, 206, 214, 241, 245, 327, 329, 340, 401, 405, 411, 438, 438, 471, 481, 505, 518], "q = (0, 0, 1)": [79, 79, 108, 108, 118, 121, 124, 124, 164, 179, 248, 253, 338, 338, 356, 408, 408, 429, 439, 439, 486, 486, 509, 513], "q = (1/2, 0, 1/2)": [83, 84, 102, 115, 116, 122, 146, 158, 188, 189, 207, 238, 324, 343, 349, 411, 428, 435, 445, 446, 471, 476, 498, 531]}, "dispersion_cm-1": {"(ζ, 0, 0)": {"ζ = 0": [0, 0, 0, 113, 113, 141, 141, 150, 150, 217, 228, 255, 315, 327, 364, 409, 419, 437, 456, 463, 475, 475, 500, 526], "ζ = 1/4*": [42, 56, 93, 111, 112, 133, 136, 151, 152, 212, 222, 248, 320, 334, 359, 412, 418, 431, 464, 464, 467, 470, 507, 522], "ζ = 1/2": [80, 91, 91, 98, 132, 132, 147, 152, 174, 204, 207, 237, 326, 342, 347, 413, 429, 431, 447, 447, 469, 475, 513, 520], "ζ = 3/4*": [79, 93, 105, 110, 113, 123, 133, 135, 180, 192, 229, 242, 340, 341, 342, 415, 419, 432, 437, 439, 478, 482, 511, 514], "ζ = 1": [79, 79, 108, 108, 118, 121, 124, 124, 164, 179, 248, 253, 338, 338, 356, 408, 408, 429, 439, 439, 486, 486, 509, 513]}, "(ζ, ζ, 0)": {"ζ = 0": [0, 0, 0, 113, 113, 141, 141, 150, 150, 217, 228, 255, 315, 327, 364, 409, 419, 437, 456, 463, 475, 475, 500, 526], "ζ = 1/8*": [25, 42, 73, 110, 117, 131, 140, 150, 150, 215, 226, 252, 318, 328, 364, 407, 416, 433, 462, 466, 471, 471, 504, 524], "ζ = 1/4": [50, 79, 101, 102, 117, 135, 136, 141, 153, 214, 227, 246, 324, 329, 360, 403, 415, 425, 450, 463, 472, 474, 507, 519], "ζ = 3/8*": [70, 85, 89, 101, 105, 107, 118, 154, 183, 217, 236, 244, 327, 329, 348, 403, 416, 419, 423, 452, 473, 480, 506, 518], "ζ = 1/2": [77, 79, 84, 85, 91, 95, 131, 144, 206, 214, 241, 245, 327, 329, 340, 401, 405, 411, 438, 438, 471, 481, 505, 518]}, "(0, 0, ζ)": {"ζ = 0": [0, 0, 0, 113, 113, 141, 141, 150, 151, 217, 228, 255, 327, 327, 358, 409, 409, 437, 463, 463, 475, 475, 495, 522], "ζ = 1/4*": [29, 29, 47, 112, 112, 139, 139, 145, 145, 220, 231, 252, 329, 329, 358, 409, 409, 436, 458, 458, 479, 479, 497, 522], "ζ = 1/2": [55, 55, 91, 110, 110, 134, 134, 134, 135, 219, 239, 248, 332, 332, 357, 408, 408, 433, 449, 449, 483, 483, 501, 520], "ζ = 3/4*": [73, 73, 108, 108, 120, 125, 127, 127, 137, 201, 245, 251, 336, 336, 356, 408, 408, 430, 442, 442, 485, 485, 505, 516], "ζ = 1": [79, 79, 108, 108, 118, 121, 124, 124, 164, 179, 248, 253, 338, 338, 356, 408, 408, 429, 439, 439, 486, 486, 509, 513]}}, "density_of_states": {"bin_width_cm-1": 40, "percent_of_modes": [0, 5, 16, 13, 2, 11, 2, 0, 12, 0, 15, 12, 7, 3]}, "mean_frequency_cm-1": 285, "mean_frequency_by_element_cm-1": {"Zn": 173, "O": 429, "S": 303}, "debye_temperature_of_the_mean_frequency_K": 547, "widest_gap_cm-1": 60, "branch_groups": [{"branches": 12, "range_cm-1": [0, 255], "kinetic_energy_percent": {"Zn": 89}}, {"branches": 3, "range_cm-1": [315, 364], "kinetic_energy_percent": {"S": 70, "Zn": 22}}, {"branches": 9, "range_cm-1": [401, 531], "kinetic_energy_percent": {"O": 89}}], "zero_point_energy_meV_per_atom": 53.0, "vibrational_free_energy_meV_per_atom": {"50 K": 53, "100 K": 50, "200 K": 38, "298 K": 18, "600 K": -85, "1000 K": -277}, "vibrational_entropy_J_per_K_mol_atoms": {"50 K": 2.1, "100 K": 6.9, "200 K": 16.4, "298 K": 24.0, "600 K": 39.8, "1000 K": 52.1}, "isochoric_heat_capacity_J_per_K_mol_atoms": {"50 K": 4.4, "100 K": 10.0, "200 K": 17.3, "298 K": 20.8, "600 K": 23.7, "1000 K": 24.5}, "isochoric_specific_heat_at_298_K_J_per_g_K": 0.486, "mean_on_site_force_constant_N_per_m": {"Zn": 151, "O": 183, "S": 195}, "rms_displacement_along_one_axis_at_298_K_Å": {"Zn": 0.094, "O": 0.087, "S": 0.09}, "rms_displacement_along_one_axis_at_0_K_Å": {"Zn": 0.044, "O": 0.055, "S": 0.048}, "rms_displacement_by_axis_at_298_K_Å": {"Zn": {"c": 0.098, "perpendicular to c": 0.092}, "O": {"c": 0.091, "perpendicular to c": 0.085}, "S": {"c": 0.096, "perpendicular to c": 0.087}}}, "ground_state": {"method": "r²SCAN", "program": "dft", "energy_above_hull_meV_per_atom": 68, "magnetic_order": "none"}, "notes_on_the_results": {"notes": ["The zone's boundary is listed only where a wave doubles the cell. The softest mode there has 80% of its kinetic energy on Zn and 12% on S."]}, "run_times": {"this_property": ["r²SCAN single point, 11 runs (8 atoms, 256 k-points): 13 to 25 s each on 4 vCPUs (AMD EPYC), summing to 4.0 min.", "r²SCAN single point, 67 runs: from 11 s (16 atoms, 128 k-points) to 32 s (32 atoms, 64 k-points) on 16 vCPUs (AMD EPYC), summing to 25 min.", "r²SCAN DFPT permittivity and Born charges with their ground state (8 atoms, 200 k-points, further k-points of its own for the field's response): 16 s on 16 vCPUs (AMD EPYC).", "phonopy, phonon spectrum and thermal properties from given force constants (8 atoms): 3 s on 4 vCPUs (AMD EPYC).", "phonopy, phonon density of states from given force constants (8 atoms): 2 s on 4 vCPUs (AMD EPYC).", "phonopy, phonon dispersion from given force constants (8 atoms): 2 s on 4 vCPUs (AMD EPYC).", "Together these used 6.9 vCPU-hours."]}}